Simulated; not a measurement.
{"formula": "C10H22Cl4N2Pt", "space_group": "P2_1/c", "property": "spin–orbit splittings at the band edges", "method": {"name": "r²SCAN with spin–orbit coupling", "program": "dft", "known_error": "In our tests on 11 semiconductors with no atom heavier than tellurium, r²SCAN's split-off energies were typically 5% under the measured ones (in Carrier and Wei, arXiv:cond-mat/0403409), while its gaps are usually too narrow, and its spin splittings have had only one test against measurement (Sakano et al., arXiv:1205.3005)."}, "notes": ["The bands, and so the gap, were made self-consistent with spin–orbit coupling, with no atom moved.", "The crystal has an inversion, which with time reversal keeps every level twofold, so no band's spins are split.", "Coordinates of k are in the reciprocal axes of the conventional cell.", "The remaining notes are on the crystal's structure and ground state.", "In a crystal of molecules, the gap in r²SCAN+rVV10 was typically 35 to 45% narrower than by G₀W₀ in our tests.", "With spin–orbit coupling a gap in r²SCAN+rVV10 is usually too narrow, so it needn't be nearer the real one than the gap without."], "structure": {"cell": {"a": 5.979, "b": 10.567, "c": 12.444, "beta": 113.72}, "sites": [["N", "4e", 0.4223, 0.0248, 0.7734], ["H", "4e", 0.0845, 0.0279, 0.6325], ["H", "4e", 0.187, 0.1775, 0.6951], ["H", "4e", 0.2187, 0.0369, 0.3077], ["H", "4e", 0.2194, 0.1608, 0.5042], ["H", "4e", 0.2764, 0.5722, -0.004], ["H", "4e", 0.3336, 0.6593, 0.2104], ["H", "4e", 0.3473, 0.0096, 0.834], ["H", "4e", 0.3589, 0.1803, 0.3722], ["H", "4e", 0.3694, 0.1392, 0.1756], ["H", "4e", 0.4232, 0.5794, 0.6865], ["H", "4e", 0.4875, 0.6746, 0.8837], ["Pt", "2a", 0, 0, 0], ["C", "4e", 0.2439, 0.0899, 0.6673], ["C", "4e", 0.3549, 0.111, 0.579], ["C", "4e", 0.395, 0.0853, 0.3484], ["C", "4e", 0.4376, 0.5125, 0.0422], ["C", "4e", 0.4975, 0.6002, 0.2423], ["Cl", "4e", 0.0151, 0.6463, 0.6405], ["Cl", "4e", 0.2228, 0.6372, 0.4368]], "relaxed_in": "r²SCAN+rVV10", "starting_structure": "a measured one from the Crystallography Open Database"}, "values": {"r²SCAN_gap_without_the_coupling_eV": 2.67, "r²SCAN_gap_with_the_coupling_eV": 2.46, "valence_top_at": "zone-boundary point k = (0.5, 0, 0)", "conduction_bottom_at": "near k = (0.25, 0, 0)", "valence_spin_splitting_meV": 0, "valence_spin_splitting_coefficient_α_eV_Å": 0, "conduction_spin_splitting_meV": 0, "conduction_spin_splitting_coefficient_α_eV_Å": 0}, "ground_state": {"method": "r²SCAN+rVV10", "program": "dft", "energy_above_hull_meV_per_atom": 72, "magnetic_order": "none"}, "notes_on_the_results": {"notes": ["Without the coupling, the valence edge at the zone-boundary point k = (0.5, 0, 0) has three levels within 102 meV. With it, the second pair of levels there lies 35 meV lower than the first, and the third 225 meV lower. The closest fit to one threefold level has a split-off energy of 191 meV. That doesn't count as a value, since without the coupling another level lies only 13 meV beyond them, and may be among those pairs.", "Without the coupling, the conduction edge isn't a threefold level that lies clear of the other bands, so it gets no split-off energy."]}, "run_times": {"this_property": ["r²SCAN single point, 2 runs (78 atoms): 12 s (16 k-points) and 13 s (60 k-points) on 16 vCPUs.", "r²SCAN single point with band energies, 2 runs (78 atoms, 16 k-points): 9 s (bands at 15 k-points) and 23 s (bands at 63 k-points) on 16 vCPUs (AMD EPYC).", "r²SCAN+SOC single point with band energies (78 atoms, 16 k-points, with a search for the band edges over many further k-points): 45 s on 16 vCPUs (Intel Xeon).", "Together these used 27 vCPU-minutes."]}}